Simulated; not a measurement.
{"title": "A matched pair for the selective deposition of Mo: MoO₂Cl₂, with Si(nPr)Cl₃ as the inhibitor, on Mo(110) and on Si₃N₄", "precursor": "MoO₂Cl₂ [dichlorodioxomolybdenum]", "inhibitor": "Si(nPr)Cl₃ [trichloro(propyl)silane]", "co-reactant": "H₂ [hydrogen]", "series": ["Selective deposition: MoO₂Cl₂ [dichlorodioxomolybdenum], after each inhibitor, on two surfaces. The first is bare Mo(110), and the second is amorphous Si₃N₄ with 4.3 NH₂ and 4.3 NH per nm²"], "method": "Plane-wave PAW DFT, on periodic slabs. Learned potentials quenched any glass and proposed the poses and paths, and r²SCAN+rVV10 refined the lowest, so it gives the structures, bond lengths and charges. The other functionals' energies are single points on those structures, with hybrids only where the slab has a gap. A lower pose or path may exist, and only a few sorts of first reaction were searched. On a layer those were up to three sorts at what is left of the surface, and one attack on the inhibitor.", "known_errors": "Such calculations failed our test of whether they predict a measured selectivity. A kinetic rule, which we fixed beforehand, turned their energies into a call of growth on one surface, on the other, or with no selectivity. It was right for 22 of 50 published cases (44%), where always saying “no selectivity” is right for 25. Of the 25 selective cases it got 6 and had 3 backwards, and it called 9 of the other 25 selective. Where all the functionals agreed it was right for 19 of 38. On 24 further cases it got 11, as does that same guess. This tests the slabs, the energies and that rule together, and says nothing of any one energy's accuracy. The simpler comparisons of rates that are given here weren't tested themselves, and neither they nor the methods' agreement should be read as a forecast of whether or where a film grows. Each surface is one small, ideal patch, which is taken to stay as it is. A rate is that of the most reactive site that was found, however scarce, so a face with few such sites can seem as reactive as one with many. Steps, grain boundaries, dirt, later reactions, the precursor's decomposition in the gas and the growth of nuclei are left out, so a ratio of first steps' rates isn't a film's selectivity. This method's transition states missed our check against measurements: r²SCAN+rVV10 put 18 of 19, mostly of small molecules on silicon and metals, lower against the gas than experiments do, and was off by 0.38 eV on average (76% of their mean size, or 3.7 decades in a rate at 250 °C), and rev-vdW-DF2 by 0.30 eV (59%). A second check judged r²SCAN+rVV10's mean errors by pass marks that we fixed beforehand. Its measurements are mostly of small molecules, and its desorptions mostly of weakly bound ones, near 200 K. The 55 free-energy barriers to desorption from metals were 22% off, mostly too high, which passes, but is no better than guessing one value for all (rev-vdW-DF2 was 30% off, mostly too low, and misses). Without Au and Ag r²SCAN+rVV10's error is 32%, which would miss. The 31 on bare oxides and graphite were 18% off, which passes (rev-vdW-DF2 was 29% off, and misses). The 20 prefactors of desorption were 1.5 decades off, mostly too high, which only just passes, but is no better than guessing one value for all. The 16 free-energy barriers to a first reaction on metals were 26% off, mostly too low, which misses (rev-vdW-DF2 was 26% off, mostly too low, and misses). The 14 free-energy barriers to a layer's decomposition on metals were 51% off, mostly too high, which misses, and is no better than guessing one value for all (rev-vdW-DF2 was 50% off, and misses). The worst was four times too high, in a perfect layer that left its fragments no free site, and 3 more layers gave no value. The 10 chances that a precursor reacts at a collision were 4.2 decades off, too high in 8, which misses, and is no better than guessing one value for all (rev-vdW-DF2 was 4.0 decades off, too high in 8, and misses). About half of those references are our estimates from the dose that saturates a face, whereas the calculation is for its best site. The 12 chances that H₂ or CH₄ reacts at a collision with a metal were 1.6 decades off, too high in 12, which passes (rev-vdW-DF2 was 1.0 decades off, too high in 10, and passes). The 43 full layers' densities were 27% off, which misses. On metals the outcome was right for 42 of 43 molecules that react on heating, and 18 of 27 that leave whole, which misses. Another 5 of its slowest cases hadn't ended. No rate was checked for a precursor of Mo, Ru or Hf, on a native oxide, or for any precursor on a layer. The Si₃N₄ slab isn't in its lowest form. The values here count from the slab as it was prepared, unless they say otherwise.", "definitions": "Energies are electronic ones, in eV, with no zero-point term. A binding energy, a top and a reaction energy count from the surface and the molecule apart, and are negative where they lie lower. A reaction's top is its highest saddle, or what stands in for one, and its products may lie higher still. Its barrier is that top above the whole molecule's bound state, as it's given. No barrier was searched between that state and the gas or a path's start, so the desorption barrier is taken as the binding's size. A reaction's values are those of the site where its path was followed, and its product may lie lower at another. A table of the fastest reaction's rates takes each method's own fastest at each temperature. But on a layer each reaction's way in from the gas was followed too, and gives the top where it's the harder step. A layer's loss counts from the intact layer, with any co-reactant apart. It's that of one of the better-held molecules, so a weaker one may go sooner, and the last ones later. A method that has no value for it is given r²SCAN+rVV10's in the fates. Those and the uptakes are a freshly dosed layer's, before any co-reactant. A star marks what is bound to the surface, and ·H a molecule or ligand that has taken up a hydrogen.", "rates": {"about": "Rates are by transition-state theory, from each named method's energies on r²SCAN+rVV10's structures, with a value for each temperature. The spread is the range of the methods' logarithms. rev-vdW-DF2 and optB88-vdW are close kin, so their agreement shows little. Gases are ideal, with their translation, rigid rotation, symmetry number and spin. Calculated vibrations are r²SCAN+rVV10's harmonic ones, of the whole molecule and of the surface's light atoms that it engages. A small imaginary one counts as real, and any under 50 cm⁻¹ is raised to that. Vibrations from the clean face are r²SCAN+rVV10's harmonic ones for the same sort of state without the inhibitor, so they leave out any entropy that crowding takes. Estimated vibrations come from a rule of ours, which turns a gas's rigid motions into soft vibrations and is fitted to calculated ones, so their prefactors are only typical ones. On 919 calculated states, most of them outside that fit, it misses the free energy's thermal part by 12% on average (about 13-fold in a rate at 280 °C), and by far more with bulky ligands, so it's shifted to match a like calculated state where there is one. Every site is taken to cover 0.2 nm², to match the calculated one, to ignore its neighbours and to trap each molecule that strikes it while it's empty. Desorption follows from that by detailed balance. “At once” marks a constant over kT/h, about 10¹³ s⁻¹, where this theory fails and no spread is given. A reaction's rate is how fast an unreacted site is converted for good, if that were its only reaction. A product can fall back until its by-product leaves, or until a further step uses it up, which is assumed to take a second. Only the time that a site spends unreacted is counted, so a rate can exceed that step's. A reaction with no barrier, whose product lies below the bound molecule, is taken straight from the gas, with no wait as that molecule, so its rate is an upper limit. A layer's group that leaves as a molecule counts as lost only once it's in the gas. The rate includes the wait for a molecule, so it can't exceed the collisions, and methods that all reach that limit may still differ on the barrier. Tunnelling, other conformers and a weakly bound molecule's free gliding are left out, so the spread isn't the whole error. These are single steps on an ideal face, and not rates of growth.", "celsius": [250, 400, 550], "pressures_Pa": {"precursor": 10, "inhibitor": 100, "co-reactant": 100}}, "surfaces": {"Mo(110)": {"is": "bare Mo(110)", "work_function_eV": {"r²SCAN+rVV10": 4.74}}, "Si₃N₄": {"is": "amorphous Si₃N₄ with 4.3 NH₂ and 4.3 NH per nm²", "note": "This is one patch of 1.2 nm² of one glass, whose sites differ from each other and from other patches'. Its top has tetrahedra that share an edge, which may be unusually reactive.", "slab's_band_edges_from_the_vacuum_eV": {"r²SCAN+rVV10": {"highest_filled": -4.53, "lowest_empty": -0.76}, "HSE06-D3(BJ)": {"highest_filled": -5.15, "lowest_empty": -0.75}}}}, "precursor_on_the_clean_surfaces": {"Mo(110)": {"cell": "1.12 nm², 64 atoms before the gas, 3×3 k-points and 540 eV", "doubts": ["Some of these results are doubtful; see the notes after them."], "whole_molecule": {"held_by": "4 bonds between its Mo and the face's Mo, 4 bonds between its O and the face's Mo and 5 bonds between its Cl and the face's Mo", "shortest_distances_Å": {"its Mo to the face's Mo": 2.39, "its O to the face's Mo": 1.91, "its Cl to the face's Mo": 2.51}, "its_most_stretched_bond": "Mo–Cl, by 27%", "bader_charge_of_the_bound_molecule_e": -2.42, "binding_energy_eV": {"r²SCAN+rVV10": -5.06, "rev-vdW-DF2": -4.54, "optB88-vdW": -4.52, "spread": "0.54 eV (11%)"}, "vibrations": "calculated", "desorption": {"log10_prefactor_per_second_at_400_C": 17.6, "log10_rate_constant_per_second": {"r²SCAN+rVV10": [-30.1, -19.5, -12.7], "rev-vdW-DF2": [-25.1, -15.5, -9.5], "optB88-vdW": [-24.9, -15.4, -9.4], "spread": [5.2, 4.1, 3.3]}}}, "fastest_reaction_by_r²SCAN+rVV10_at_400_C": {"equation": "MoO₂Cl₂ → MoO₂Cl* + Cl*", "doubts": ["Some of these results are doubtful; see the notes after them."], "sort": "scission of its Mo–Cl bond", "bader_charge_of_the_gas's_atoms_at_its_end_e": -2.71, "reaction_energy_eV": {"r²SCAN+rVV10": -5.98, "rev-vdW-DF2": -5.35, "optB88-vdW": -5.3, "spread": "0.68 eV (11%)"}, "vibrations": "calculated", "notes_on_the_results": {"doubts": ["No barrier was found on the path to its product, so its rate is an upper limit.", "Its reaction energy is that of a lower form of the product, to which no way was calculated."]}}, "other_reactions": [{"equation": "MoO₂Cl₂ → MoOCl* + O* + Cl*, in which further bonds part too", "doubts": ["Some of these results are doubtful; see the notes after them."], "r²SCAN+rVV10": {"reaction_energy_eV": -6.15}, "notes_on_the_results": {"doubts": ["Another proposed path, which might be lower, came to nothing in DFT.", "One of its bonds parts where no saddle was located, so its saddle is that of another stage.", "Bonds other than its own changed too, and the energies include that."]}}], "notes_on_the_results": {"doubts": ["The bound molecule has a bond far longer than in the gas (Mo–Cl, by 27%), so it's only loosely called whole.", "The single point of the bound molecule has a force of 0.18 eV/Å, where the run that made its structure had 0.02. That run had no spin, and the single point has moments."]}}, "Si₃N₄": "It isn't given here."}, "inhibitor_on_the_clean_surfaces": {"Mo(110)": {"cell": "1.12 nm², 64 atoms before the gas, 3×3 k-points and 510 eV", "whole_molecule": {"held_by": "2 bonds between its Cl and the face's Mo", "shortest_distances_Å": {"its Cl to the face's Mo": 2.7}, "bader_charge_of_the_bound_molecule_e": -0.15, "binding_energy_eV": {"r²SCAN+rVV10": -1.02, "rev-vdW-DF2": -0.88, "optB88-vdW": -0.97, "spread": "0.14 eV (14%)"}, "vibrations": "calculated", "desorption": {"log10_prefactor_per_second_at_400_C": 17.3, "log10_rate_constant_per_second": {"r²SCAN+rVV10": [8.5, 10.5, 11.7], "rev-vdW-DF2": [9.8, 11.5, 12.6], "optB88-vdW": [8.9, 10.8, 12.0], "spread": [1.3, 1.0, 0.9]}}}, "fastest_reaction_by_r²SCAN+rVV10_at_400_C": {"equation": "Si(nPr)Cl₃ → SiC₃H₇* + Cl* + Cl* + Cl*, in which further bonds part too", "doubts": ["Some of these results are doubtful; see the notes after them."], "sort": "scission of its Si–Cl bond", "bader_charge_of_the_gas's_atoms_at_its_end_e": -2.17, "reaction_energy_eV": {"r²SCAN+rVV10": -5.92, "rev-vdW-DF2": -5.42, "optB88-vdW": -5.31, "spread": "0.61 eV (10%)"}, "vibrations": "calculated", "notes_on_the_results": {"doubts": ["No barrier was found on the path to its product, so its rate is an upper limit.", "Bonds other than its own changed too, and the energies include that.", "Its reaction energy is that of a lower form of the product, to which no way was calculated."]}}}, "Si₃N₄": {"whole_molecule": {"held_by": "no bond or hydrogen bond, going by distances", "shortest_distances_Å": {"its Cl to the face's H": 2.68}, "bader_charge_of_the_bound_molecule_e": -0.02, "binding_energy_eV": {"r²SCAN+rVV10": -0.68, "rev-vdW-DF2": -0.61, "optB88-vdW": -0.82, "HSE06-D3(BJ)": -0.84, "ωB97M-V": -0.75, "spread": "0.23 eV (34%)"}, "vibrations": "calculated", "desorption": {"log10_rate_constant_per_second": {"r²SCAN+rVV10": [12.0, "at once", "at once"], "rev-vdW-DF2": [12.6, "at once", "at once"], "optB88-vdW": [10.6, 12.1, 13.0], "HSE06-D3(BJ)": [10.4, 12.0, 12.9], "ωB97M-V": [11.2, 12.6, "at once"], "spread": [2.2, null, null]}}}, "fastest_reaction_by_r²SCAN+rVV10_at_400_C": {"equation": "N–H* + Si(nPr)Cl₃ → N–Si(nPr)Cl₂* + HCl", "sort": "exchange of its Cl with the face's N–H", "lengths_at_its_top_Å": {"N–H, parting": 1.02, "Si–Cl, parting": 2.15, "Si–N, forming": 2.12}, "vibrations": "calculated", "log10_prefactor_per_second_at_400_C": 10.5}}}, "inhibitor_layers": {"Mo(110)": {"form": "a layer of SiC₃H₇ and Cl from Si(nPr)Cl₃, held by Si–Mo bonds (Si(nPr)Cl₃ → SiC₃H₇* + 3 Cl*)", "doubts": ["Some of these results are doubtful; see the notes after them."], "molecules_in_the_cell": 3, "molecules_per_nm2": 2.0, "height_Å": 6.2, "bonds_to_the_face_of_its_largest_fragment": {"Si–Mo": {"for_each_molecule": 4.0, "mean_Å": 2.6}}, "share_of_the_face_hidden_from_above": 0.9, "widest_opening_from_above_Å": 1.6, "widest_opening_with_one_missing_Å": 4.1, "energy_of_adding_the_first_eV": {"r²SCAN+rVV10": -6.06, "rev-vdW-DF2": -5.64, "optB88-vdW": -5.54, "spread": "0.52 eV (9%)"}, "loss_by_heat": {"equation": "C₃H₇Si* → C₃H₇* + Si*", "doubts": ["Some of these results are doubtful; see the notes after them."], "reaction_energy_eV": {"r²SCAN+rVV10": 1.54, "rev-vdW-DF2": 1.33, "optB88-vdW": 1.38, "spread": "0.21 eV (14%)"}, "vibrations": "calculated and estimated", "log10_rate_of_crossing_its_top_per_molecule_per_second": {"r²SCAN+rVV10": [-6.0, -1.7, 1.1], "rev-vdW-DF2": [-3.6, 0.2, 2.6], "optB88-vdW": [-4.0, -0.1, 2.4], "spread": [2.4, 1.9, 1.5]}, "notes_on_the_results": {"doubts": ["By r²SCAN+rVV10 at 400 °C its product mostly falls back, so its rate of crossing is an upper limit on its decomposing by this path.", "In C₃H₇Si* → C₃H₇* + Si* nothing was followed to the gas. Its products lie where the path ended, which may be far above their lowest places. So the molecule may decompose nearly as fast as it crosses that top."]}}, "notes_on_the_results": {"doubts": ["A lone molecule's first product reacted further as DFT relaxed it, and the layer is of what it became. In a crowded layer that might not happen."]}}, "Si₃N₄": {"form": "a layer of SiC₃H₇Cl₂ from Si(nPr)Cl₃, held by Si–N bonds, in place of some of the face's H (Si(nPr)Cl₃ + H* → SiC₃H₇Cl₂* + HCl)", "doubts": ["Some of these results are doubtful; see the notes after them."], "molecules_in_the_cell": 3, "molecules_per_nm2": 2.6, "height_Å": 5.2, "bonds_to_the_face": {"Si–N": {"for_each_molecule": 1.0, "mean_Å": 1.69}}, "share_of_the_face_hidden_from_above": 0.86, "widest_opening_from_above_Å": 2.5, "widest_opening_with_one_missing_Å": 4.0, "face's_protons_left_in_the_cell": {"N–H": 12}, "energy_of_adding_the_first_eV": {"r²SCAN+rVV10": -0.54, "rev-vdW-DF2": -0.52, "optB88-vdW": -0.7, "HSE06-D3(BJ)": -0.77, "ωB97M-V": -0.68, "spread": "0.25 eV (46%)"}, "loss_by_heat": {"equation": "C₃H₈Cl₂NSi* + H* → C₃H₉Cl₂NSi", "doubts": ["Some of these results are doubtful; see the notes after them."], "reaction_energy_with_the_by_product_in_the_gas_eV": {"r²SCAN+rVV10": 3.14, "rev-vdW-DF2": 2.82, "optB88-vdW": 3.2, "HSE06-D3(BJ)": 3.37, "ωB97M-V": 3.46, "spread": "0.64 eV (20%)"}, "vibrations": "calculated", "log10_rate_per_molecule_per_second": {"r²SCAN+rVV10": [-13.1, -7.1, -3.4], "rev-vdW-DF2": [-11.4, -5.8, -2.3], "optB88-vdW": [-12.2, -6.4, -2.8], "HSE06-D3(BJ)": [-13.0, -7.1, -3.3], "ωB97M-V": [-14.1, -7.9, -4.0], "spread": [2.7, 2.1, 1.7]}, "notes_on_the_results": {"doubts": ["The layer is crowded, in that its weakest molecule gains 0.6 eV less than a lone one in r²SCAN+rVV10. Any one molecule's loss can relieve that, so a fast loss may only thin the layer."]}}, "loss_by_H₂": {"equation": "C₃H₇Cl₂Si* + H₂ → C₃H₈Cl₂Si + H*", "doubts": ["Some of these results are doubtful; see the notes after them."], "reaction_energy_with_the_by_product_in_the_gas_eV": {"r²SCAN+rVV10": 1.14, "rev-vdW-DF2": 1.07, "optB88-vdW": 1.37, "HSE06-D3(BJ)": 1.24, "ωB97M-V": 1.33, "spread": "0.30 eV (26%)"}, "vibrations": "calculated", "log10_rate_per_molecule_per_second": {"r²SCAN+rVV10": [-16.1, -11.7, -9.0], "rev-vdW-DF2": [-15.8, -11.6, -8.8], "optB88-vdW": [-16.5, -12.1, -9.3], "HSE06-D3(BJ)": [-15.9, -11.6, -8.9], "ωB97M-V": [-17.7, -13.0, -10.0], "spread": [1.9, 1.4, 1.2]}, "notes_on_the_results": {"doubts": ["A stretch of its way has no located saddle, and a higher one may lie there.", "The layer is crowded, in that its weakest molecule gains 0.6 eV less than a lone one in r²SCAN+rVV10. Any one molecule's loss can relieve that, so a fast loss may only thin the layer."]}}, "notes_on_the_results": {"doubts": ["Its first molecule's energy is -0.54 eV in r²SCAN+rVV10, where the separate calculation of its reactions on the clean face gave -0.04, at another site or in another pose or cell."]}}}, "precursor_on_a_full_layer": {"Mo(110)": {"note": "These take the layer as given, though r²SCAN+rVV10 doesn't show it to stay at 550 °C.", "cell": "1.54 nm², with 130 atoms in the slab and its layer, 2×2 k-points and a cutoff of 540 eV", "doubts": ["Some of these results are doubtful; see the notes after them."], "whole_molecule": {"held_by": "no bond or hydrogen bond, going by distances", "shortest_distances_Å": {"its Mo to an inhibitor's Cl": 3.69}, "height_of_its_Mo_above_the_undisturbed_layer's_highest_heavy_atom_Å": -0.4, "bader_charge_of_the_bound_molecule_e": -0.19, "binding_energy_eV": {"r²SCAN+rVV10": -0.61, "rev-vdW-DF2": -0.52, "optB88-vdW": -0.71, "spread": "0.19 eV (31%)"}, "vibrations": "estimated", "desorption": {"log10_prefactor_per_second_at_400_C": 16.4, "log10_rate_constant_per_second": {"r²SCAN+rVV10": [11.9, 12.9, "at once"], "rev-vdW-DF2": [12.8, "at once", "at once"], "optB88-vdW": [11.0, 12.2, 13.0], "spread": [1.8, null, null]}}}, "fastest_reaction_by_r²SCAN+rVV10_at_400_C": {"equation": "MoO₂Cl₂ → MoOCl₂* + O*", "doubts": ["Some of these results are doubtful; see the notes after them."], "sort": "scission of its Mo–O bond", "lengths_at_its_top_Å": {"Mo–O, parting": 2.74}, "reaction_energy_eV": {"r²SCAN+rVV10": -1.65, "rev-vdW-DF2": -1.33, "optB88-vdW": -1.38, "spread": "0.32 eV (19%)"}, "vibrations": "estimated", "notes_on_the_results": {"doubts": ["By r²SCAN+rVV10 at 400 °C its product mostly falls back, so its rate rests on the assumed further step, and would be higher if that is quicker.", "The search moved inhibitors by up to 2.8 Å across the face, and the energies include that. No barrier to those moves was calculated, so the layer may block more than this shows."]}}, "notes_on_the_results": {"doubts": ["The whole precursor also has a lower state between the inhibitors. In r²SCAN+rVV10 it lies at -1.63 eV from the gas, and a held structure on that way in at -0.51. The rates don't wait in it, and so may be too high where it's cool."]}}, "Si₃N₄": {"whole_molecule": {"held_by": "no bond or hydrogen bond, going by distances", "shortest_distances_Å": {"its Mo to an inhibitor's Cl": 3.39}, "height_of_its_Mo_above_the_undisturbed_layer's_highest_heavy_atom_Å": -0.5, "bader_charge_of_the_bound_molecule_e": -0.02, "binding_energy_eV": {"r²SCAN+rVV10": -0.56, "rev-vdW-DF2": -0.45, "optB88-vdW": -0.67, "HSE06-D3(BJ)": -0.66, "spread": "0.22 eV (39%)"}, "vibrations": "estimated", "desorption": {"log10_rate_constant_per_second": {"r²SCAN+rVV10": [12.4, "at once", "at once"], "rev-vdW-DF2": ["at once", "at once", "at once"], "optB88-vdW": [11.3, 12.5, 13.2], "HSE06-D3(BJ)": [11.5, 12.6, "at once"]}}}, "other_reactions": [{"equation": "N–[C₃H₇Cl₂Si]* + MoO₂Cl₂ → N–MoOCl₂(O[C₃H₇Cl₂Si])*, where the inhibitor's group is in square brackets", "r²SCAN+rVV10": {"reaction_energy_eV": -0.26}}]}}, "precursor_on_a_layer_with_one_molecule_missing": {"Mo(110)": {"note": "These take the layer as given, though r²SCAN+rVV10 doesn't show it to stay at 550 °C.", "cell": "1.54 nm², with 116 atoms in the slab and its layer, 2×2 k-points and a cutoff of 540 eV", "doubts": ["Some of these results are doubtful; see the notes after them."], "not_searched": ["No further reaction was searched, since in the learned potential the precursor reacts freely with the face itself."], "whole_molecule": {"held_by": "bonding of its Mo to the face's Mo, bonding of its O to the face's Mo and bonding of its Cl to the face's Mo", "shortest_distances_Å": {"its O to the face's Mo": 2.05, "its Mo to the face's Mo": 2.55}, "height_of_its_Mo_above_the_undisturbed_layer's_highest_heavy_atom_Å": -2.3, "bader_charge_of_the_bound_molecule_e": -2.25, "binding_energy_eV": {"r²SCAN+rVV10": -4.25, "rev-vdW-DF2": -3.71, "optB88-vdW": -3.63, "spread": "0.62 eV (15%)"}, "vibrations": "estimated", "desorption": {"log10_prefactor_per_second_at_400_C": 18.2, "log10_rate_constant_per_second": {"r²SCAN+rVV10": [-21.7, -12.8, -7.2], "rev-vdW-DF2": [-16.5, -8.7, -3.8], "optB88-vdW": [-15.8, -8.2, -3.4], "spread": [5.9, 4.6, 3.8]}}}, "fastest_reaction_by_r²SCAN+rVV10_at_400_C": {"equation": "MoO₂Cl₂ → MoO₂Cl* + Cl*", "doubts": ["Some of these results are doubtful; see the notes after them."], "sort": "scission of its Mo–Cl bond", "lengths_at_its_top_Å": {"Mo–Cl, parting": 2.58}, "reaction_energy_eV": {"r²SCAN+rVV10": -4.45, "rev-vdW-DF2": -3.96, "optB88-vdW": -3.92, "spread": "0.53 eV (12%)"}, "vibrations": "from the clean face and estimated", "log10_prefactor_per_second_at_400_C": 13.2, "notes_on_the_results": {"doubts": ["By r²SCAN+rVV10 at 400 °C its product mostly falls back, so its rate rests on the assumed further step, and would be higher if that is quicker, as when its parts move apart on the metal or one of them desorbs.", "Its saddle wasn't followed down to the reactants and the products.", "The search met a form of the layer that lies 0.30 eV below the one that it was given, and its energies count from that.", "The search moved inhibitors by up to 1.7 Å across the face, and the energies include that. No barrier to those moves was calculated, so the layer may block more than this shows."]}}, "other_reactions": [{"equation": "MoO₂Cl₂ → its products* (Mo–Cl parted)", "doubts": ["Some of these results are doubtful; see the notes after them."], "r²SCAN+rVV10": {"reaction_energy_eV": -3.77}, "notes_on_the_results": {"doubts": ["No barrier was found.", "At 400 °C its product mostly falls back.", "That nothing hinders its way from the gas is the learned potential's finding alone.", "The search met a form of the layer that lies 0.30 eV below the one that it was given, and its energies count from that.", "The search moved inhibitors by up to 1.7 Å across the face, and the energies include that. No barrier to those moves was calculated, so the layer may block more than this shows."]}}], "notes_on_the_results": {"doubts": ["The search met a form of the layer that lies 0.30 eV below the one that it was given, and its energies count from that.", "The search moved inhibitors by up to 1.8 Å across the face, and the energies include that. No barrier to those moves was calculated, so the layer may block more than this shows."]}}, "Si₃N₄": {"doubts": ["Some of these results are doubtful; see the notes after them."], "whole_molecule": {"held_by": "hydrogen bonding of its O to the face's H", "shortest_distances_Å": {"its O to the face's H": 2.23}, "height_of_its_Mo_above_the_undisturbed_layer's_highest_heavy_atom_Å": 0.1, "bader_charge_of_the_bound_molecule_e": -0.03, "binding_energy_eV": {"r²SCAN+rVV10": -0.62, "rev-vdW-DF2": -0.48, "optB88-vdW": -0.71, "HSE06-D3(BJ)": -0.71, "spread": "0.23 eV (37%)"}, "vibrations": "estimated", "desorption": {"log10_prefactor_per_second_at_400_C": 16.4, "log10_rate_constant_per_second": {"r²SCAN+rVV10": [11.8, 12.9, "at once"], "rev-vdW-DF2": ["at once", "at once", "at once"], "optB88-vdW": [11.0, 12.2, 13.0], "HSE06-D3(BJ)": [10.9, 12.2, 12.9]}}}, "other_reactions": [{"equation": "N–H* + MoO₂Cl₂ → N–MoO₂Cl* + HCl", "r²SCAN+rVV10": {"reaction_energy_with_the_by_product_in_the_gas_eV": 0.44}}, {"equation": "N–[C₃H₇Cl₂Si]* + MoO₂Cl₂ → N–MoOCl₂(O[C₃H₇Cl₂Si])*, where the inhibitor's group is in square brackets", "doubts": ["Some of these results are doubtful; see the notes after them."], "r²SCAN+rVV10": {"reaction_energy_eV": -0.52}, "notes_on_the_results": {"doubts": ["Its saddle wasn't followed down to the reactants and the products."]}}], "notes_on_the_results": {"doubts": ["D3's coefficients for Mo switch near these structures, by a step of about 0.12 eV for each such atom, so HSE06-D3(BJ)'s values are less sure."]}}}, "comparison": {"about": "These are calculated steps on ideal slabs, and no forecast of whether or where a film grows, even where the methods agree. A rule that we built on such steps called 22 of 50 published cases of selective deposition rightly (44%), where always saying “no selectivity” gets 25. What follows comes from the same states as the rates above. The precursor's uptake is how often an empty site gains it for at least a second. Where the bound molecule stays that long, every collision is assumed to count, less any that a calculated saddle before that state turns back. Otherwise it's the collisions times the chance of its likeliest reaction that leaves its central atom there. It has a range where a product can fall back or carry that atom off, or where the whole molecule, if it ignored its neighbours, would fill most sites but leaves within a second, as the further step that uses that state up takes a second or no time. Where r²SCAN+rVV10 has a by-product leave within that second, its calculated exit is the further step, and gives no range. By our own criterion the inhibitor stays where a lone molecule takes the layer's form within 100 s at 100 Pa, and then can't return to the gas within a second. A form that loses an H to a metal, or an acidic one to a bare metallic nitride's N or a metal's adsorbed O (whose hop to the metal is assumed), stays instead unless it's over 0.2 eV uphill in free energy, with that H adsorbed or gone as H₂ at 0.1 Pa, and always where we lack the H's energy. The layer is then taken to be complete, unless heat removes one of its molecules, or takes one over the top of a scission on a metal (other than a β hydrogen's), within a second, which may only thin it, and the precursor then has no rate. Nor has it where a form that wouldn't last crosses such a top, or loses one of two fragments other than H, sooner than it returns to the gas. Otherwise, where no form stays the surface is taken to be clean, though a few molecules may still break there, and where only another form does, whose layer wasn't calculated, the precursor has no rate. A layer is full by our own cut-off on what a further molecule gains, and a missing molecule's site is as it was before the inhibitor came. Further bonds, cross-links and reactions of a molecule's leftover ligands are left out, and only a few sorts of loss were searched. A form that has given off a by-product is assumed not to return, though on a hydroxylated oxide it might, by taking a neighbouring OH's proton.", "the_inhibitor's_fate": {"Mo(110)": {"r²SCAN+rVV10": ["stays as fragments", "stays as fragments", "thins or decomposes"], "rev-vdW-DF2": ["stays as fragments", "thins or decomposes", "thins or decomposes"], "optB88-vdW": ["stays as fragments", "stays as fragments", "thins or decomposes"]}, "Si₃N₄": {"r²SCAN+rVV10": ["stays", "stays", "stays"], "rev-vdW-DF2": ["stays", "stays", "stays"], "optB88-vdW": ["stays", "stays", "stays"], "HSE06-D3(BJ)": ["stays", "stays", "stays"], "ωB97M-V": ["stays", "stays", "stays"]}}, "at_400_C": {"the inhibitor": "By r²SCAN+rVV10, on Mo(110) the inhibitor stays as fragments, and on Si₃N₄ it stays. On Mo(110) heat breaks up a better-held molecule of the layer in very roughly 10^2 s (C₃H₇Si* → C₃H₇* + Si*, +1.5 eV), though its fragments lie so high, where its path ended, that they would nearly always rejoin. What that leaves can differ from the calculated gap. On Mo(110) the layer is of what a lone molecule went on to become (Si(nPr)Cl₃ → SiC₃H₇* + 3 Cl*) after scission of its Si–Cl bond, which might not happen in a crowd. On Mo(110) no rate is given for the layer's loss by H₂. On Si₃N₄ each of its molecules keeps a reactive group on its Si, whose further reactions are left out. By rev-vdW-DF2, on Mo(110) it thins or decomposes. The film's own surface is like Mo(110), so in this model further doses of the inhibitor would fare on the film as they do there."}}, "run_times": {"about": "Measured hours of all the calculations that this pair draws on, most of which other records share. A card is a GPU.", "programs": ["dft", "dft", "PET-MAD-S 1.6.0", "simple-dftd3 1.7"], "r²SCAN+rVV10": {"core_hours": 864.53}, "rev-vdW-DF2": {"core_hours": 132.35}, "optB88-vdW": {"core_hours": 131.88}, "HSE06-D3(BJ)": {"core_hours": 45.14, "card_hours": 0.06}, "ωB97M-V": {"core_hours": 49.79, "card_hours": 0.13}, "searches, and other runs": {"core_hours": 417.48, "card_hours": 0.21}}}